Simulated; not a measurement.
{"formula": "RbBi2Cl7", "space_group": "Cmmm", "property": "refractive index and optical absorption", "method": {"name": "r²SCAN+rVV10 by independent particles, moved to HSE06's gap, without excitons, local fields, phonons or spin–orbit coupling", "program": "dft", "known_error": "In our tests on 54 crystals with direct gaps over 1.2 eV, it missed the refractive index measured below the gap by 3% on average, while Abbe numbers were about a quarter too high, and absorption near the edge was often only half the measured."}, "notes": ["If p, d or f levels of Bi form a band edge, spin–orbit coupling mixes them, which can shrink the spread between polarisations.", "The onsets share the error of HSE06's gap. In our tests on 56 compounds of Tl, Pb or Bi, HSE06 without spin–orbit coupling missed the measured gap by 0.5 eV on average, and was usually too wide.", "Coordinates of k are in the reciprocal axes of the conventional cell.", "The remaining notes are on the crystal's structure and ground state.", "Without spin–orbit coupling, the gap in r²SCAN+rVV10 of a compound of Pb, Bi or Po can be far wider than the real one, as it is in PbTe and Bi₂Te₃.", "With spin–orbit coupling a gap in r²SCAN+rVV10 is usually too narrow, so it needn't be nearer the real one than the gap without."], "caution": "Some of these results are doubtful; see the notes after them.", "structure": {"cell": {"a": 8.647, "b": 13.656, "c": 5.359}, "sites": [["Rb", "2a", 0, 0, 0], ["Bi", "4j", 0, 0.298, 0.5], ["Cl", "2c", 0.5, 0, 0.5], ["Cl", "4i", 0, 0.2762, 0], ["Cl", "8q", 0.1875, 0.135, 0.5]], "relaxed_in": "r²SCAN+rVV10", "starting_structure": "a calculated one from the Alexandria database"}, "values": {"refractive_index_at_long_wavelengths": 2.08, "electronic_permittivity": 4.31, "refractive_index_at_589_nm": 2.21, "refractive_index_at_589_nm_by_polarisation": {"along a": 2.13, "along b": 2.2, "along c": 2.3}, "birefringence_at_long_wavelengths": 0.083, "birefringence_at_589_nm": 0.173, "abbe_number": 9.1, "onset_of_direct_absorption_at_1_per_μm_eV": 2.95, "onset_above_band_gap_eV": 0.3, "onset_of_direct_absorption_at_10_per_μm_eV": 3.07, "direct_absorption_at_589_nm_per_μm": 0, "efficiency_of_an_ideal_solar_cell_0.5_μm_thick_by_direct_absorption_percent": 4.5}, "ground_state": {"method": "r²SCAN+rVV10", "program": "dft", "energy_above_hull_meV_per_atom": 57, "magnetic_order": "none"}, "notes_on_the_results": {"notes": ["Every transition is moved up by 0.45 eV, which makes the least direct gap 2.95 eV, as in HSE06. The band gap in HSE06 is 2.65 eV, and without phonons nothing is absorbed between the two.", "The transition across r²SCAN+rVV10's least direct gap, at the zone-boundary point k = (0.5, 0.5, 0.5), is allowed: its Kane energy 2|p|²/m is 2.46 eV, as a mean over polarisations (0.00 along a, 0.00 along b and 7.4 along c).", "Some polarisation reaches 1 per μm at 2.95 eV, and at 3.57 eV all of them do, a spread of 0.62 eV. By axis, it is first reached at 3.57 eV along a, 3.30 eV along b and 2.95 eV along c.", "Up to 10 eV, the mean ε₂, smoothed by 0.1 eV, has a peak of 7.0 at 5.6 eV.", "Sunlight (AM1.5G) offers 4.5 mA/cm² above the band gap of 2.65 eV, of which a film 500 nm thick on a mirror, with no reflection at its front, absorbs 2.1 by direct transitions. With only the radiative loss of a perfect absorber with that gap, a film's efficiency would be 4.5%. With so indirect a gap a real film also absorbs with a phonon's help, as silicon does, and could be far more efficient.", "Spin–orbit coupling, which is left out, narrows the least direct gap by 0.83 eV, and may move the onsets by as much. The Abbe number would be lower, with the edge so near to blue light. A solar cell's efficiency could be far from this one.", "The remaining notes are on the crystal's structure and ground state.", "The crystal lies 57 meV per atom above another structure of this formula, one built by analogy with a form of TlBi₂Cl₇, in space group P-1."]}, "run_times": {"this_property": ["HSE06 single point with band energies (10 atoms, 45 k-points, bands at 6 k-points): 21 s on 16 vCPUs (AMD EPYC).", "r²SCAN+rVV10 single point with independent-particle optics (10 atoms, 48 k-points, 12-point k-mesh for the optics, 100 bands, k·p interpolation between the k-points): 64 s on 4 vCPUs (Intel Xeon).", "r²SCAN+rVV10 single point with independent-particle optics (10 atoms, 48 k-points, 1 k-point for the optics, 24 empty bands): 34 s on 4 vCPUs (Intel Xeon).", "Together these used 12 vCPU-minutes."]}}